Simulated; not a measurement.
{"material": "amorphous Sn₅₇Zn₂₅In₁₈ oxide", "family": "amorphous oxide semiconductors", "design": {"base": "Sn", "second": "In", "second_percent": 18, "third": "Zn", "third_percent": 25, "fourth": null, "fourth_percent": 0}, "nominal_atomic_percent": {"In": 6.77, "O": 62.41, "Sn": 21.43, "Zn": 9.4}, "method": "The learned potential PET-MAD-S 1.6 cooled 6 melts of about 99 atoms (starting temperature 3100 to 3700 K) at 69 to 82 K/ps, with its pressure corrected to DFT's, to 45% of their starting temperature, and then to 300 K in a few ps. r²SCAN+rVV10 then relaxed each glass's atoms and volume at 0 K. Springs kept the hot anions from pairing. So fast a quench leaves more disorder than a real glass has, and the composition may really crystallise or unmix. VASP then calculated the cells in r²SCAN+rVV10 at one k-point, without spin. A cell counts as relaxed if no force is over 0.15 eV/Å. A learned potential proposes how the ions follow a strain or a field, and directions in which it slides are pinned. That can leave one cell's modulus a fifth too high. The moduli are Voigt's averages, an upper bound. Neighbours are counted within 1.32 times the cation's usual distance to its three nearest anions, and their means are over the cations. The mean bond length averages each kind of bond's median. The formation energy is from the elements' crystals and molecules, whose runs had their own cutoff and k-meshes, with no correction. The electrons' responses are plain r²SCAN's. ε∞ is from our DFT code, by perturbation theory on a 3×3×3 mesh, with the cells as VASP had relaxed them. The ions' part of κ is VASP's, with Born charges from a finite field at one k-point. The spectrum is VASP's, of independent electrons on a 3×3×3 mesh, with the empty bands raised by HSE06's shift. Tauc's line is fitted where α is 30,000 to 200,000 per cm, and no gap is given where it ends well below the cells' lowest transitions. The index is at 633 nm, from our DFT code's ε∞, with that spectrum's dispersion.", "check_against_measurements": {"summary": "Against measurements on dense films and bulk glasses of oxides and oxynitrides, this method's mean error, and its root-mean-square error in a change, were: density 1% low and 5% (45 cases); Young's modulus 18% low and 21% (29 cases); index 1% high and 3% (34 cases); dielectric constant κ 3% low and 37% (76 cases); Tauc gap 13% low and 23% (31 cases, and 1 with no value). Over amorphous materials of all sorts, they were 1% high and 2% for 50 bond lengths, and 1% high and 13% for 53 coordination numbers. No formation energy or thermal conductivity was compared. Those cases had ε∞ from VASP's finite field at one k-point, so the index and κ with our DFT code's ε∞ haven't been compared with measurements.", "properties": {"density": {"bar": "met", "least_change_taken_as_resolved": "12%"}, "Young's modulus": {"bar": "missed, with an error in a change of 21% (23% among films), against a bar of 11% and 64% for predicting no change", "least_change_taken_as_resolved": "26%"}, "refractive index": {"bar": "missed, with an error in a change of 4.1% among films, against a bar of 3.5% and 19% for predicting no change", "least_change_taken_as_resolved": "7%"}, "dielectric constant κ": {"bar": "missed, with an error in a change of 37% (45% among films), against a bar of 15% and 90% for predicting no change", "least_change_taken_as_resolved": "57%"}, "mean bond length": {"bar": "missed, with an error in a change of 2.7% among films, against a bar of 2% and 22% for predicting no change", "least_change_taken_as_resolved": "4%"}, "mean coordination number": {"bar": "missed, with an error in a change of 13% (15% among films), against a bar of 10% and 69% for predicting no change", "least_change_taken_as_resolved": "17%"}}}, "density_g_per_cm3": {"mean": 6.477, "standard_error": 0.037, "cells": 6}, "youngs_modulus_gpa": {"mean": 119.115, "standard_error": 5.373, "cells": 6}, "refractive_index": {"mean": 2.132, "standard_error": 0.013, "cells": 4}, "static_dielectric_constant": {"mean": 14.808, "standard_error": 0.212, "cells": 4}, "mean_coordination": {"mean": 5.536, "standard_error": 0.045, "cells": 6}, "mean_bond_length_angstrom": {"mean": 2.076, "standard_error": 0.004, "cells": 6}, "formation_energy_ev_per_atom": {"mean": -1.733, "standard_error": 0.005, "cells": 6}, "reuss_lower_bound_on_youngs_modulus_gpa": 108.515, "neighbours": {"In": {"O": {"number": 5.95, "median_distance_angstrom": 2.175}}, "O": {"In": {"number": 0.64, "median_distance_angstrom": 2.175}, "Sn": {"number": 2.0, "median_distance_angstrom": 2.065}, "Zn": {"number": 0.694, "median_distance_angstrom": 2.017}}, "Sn": {"O": {"number": 5.812, "median_distance_angstrom": 2.065}}, "Zn": {"O": {"number": 4.607, "median_distance_angstrom": 2.017}}}, "notes_on_the_results": {"remarks": ["HSE06's highest filled and lowest empty levels at Γ, which may be a defect's, lie 2.42, 2.15, 2.34, 2.08 eV apart in the cells. It puts the six levels on each side of the gap 1.17 eV further apart, on average, than r²SCAN does.", "No Tauc gap is given, since the fitted line ends below the cells' lowest transitions.", "The cells' own indices are 2.104, 2.157, 2.118, 2.148, and those cells' mean density is 6.441 g/cm³."]}, "run_times": ["r²SCAN response to a field in our DFT code, 4 runs (96 to 101 atoms): 30 to 41 s each on one H100."]}